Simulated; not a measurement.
{"property": "how strain changes a hop's barrier", "host": "zinc-blende BN", "formula": "BN", "defect": "an interstitial Ga", "symbol": "Ga_i", "method": "Plane-wave PAW DFT, in a supercell of 256 sites with one k-point away from Γ, Gaussian smearing of 0.01 eV and no symmetry, at 0 K and without vibrations, dispersion or spin–orbit coupling. The starts are the lowest form and the highest saddle of the lowest path for long-range travel that a search with elastic bands had found in r²SCAN, without strain and with an older build. r²SCAN relaxed the atoms to 0.005 eV/Å without strain, and to 0.01 at each strain of the series. The saddle, to twice those forces, came from a minimum-mode search that tested its curvature and order once but not its ends, and was mostly followed by relaxations across that mode and our own Newton steps along it. HSE06 and PBEsol each moved the atoms again, without strain. Each method has its own lattice and elastic constants, and its cutoff's middle is 570 eV in r²SCAN, 510 eV in HSE06 and 510 eV in PBEsol. Each relaxed cell was searched for lower electronic states. A strained one starts from the unstrained structure and magnetic order, so another form may come lower under strain. Dipoles come from the stress less the perfect supercell's, averaged over the defect's own symmetry. Charged formation energies have Kumagai and Oba's correction, with r²SCAN's static permittivity and its slope in the strain. Their dipoles take the band edge's own slope, in place of the program's estimated offset. A barrier is a plain difference of energies.", "known_error": "This kind missed its check against measurements. The main methods missed five measured migration volumes, all small, by 93% of their mean size on average. Only one was in a host with a gap, germanium, where r²SCAN has the right sign but over twice the size. No saddle's anisotropy was checked. A migration volume can depend on the supercell's size, mostly in oxides and Ge. In r²SCAN a larger supercell changed 13 of 77 migration volumes by over 10% and 0.5 Å³, with a median of 19% among those. Ten of them were among the 32 in oxides, and two among the five in Ge.", "definitions": "Strain and stress are positive in tension. The conventional cell's a lies along x and its b in the plane of x and y, and tensors are listed as xx, yy, zz, yz, xz and xy. The elastic dipole is minus the formation energy's slope in the strain, with the atoms' chemical potentials fixed. The relaxation volume is that energy's slope in the pressure, where 1 Å³ is 6.24 meV/GPa. It's the crystal's change of volume at a fixed number of sites. An atom's listed neighbours are only its nearest, and may leave out bonds that are over about a tenth longer. A charged defect's values depend on where its electrons go, and have the Fermi level tied to the valence band's top unless they name the conduction band. Where a strain splits either edge, dipoles and slopes take its mean. The barrier is the saddle's energy over the lowest form's, which needn't lie beside it, and leaves out the defect's formation. The migration dipole is the saddle's less the mean over the lowest form's orientations, and a positive migration volume means that pressure raises the barrier. Under biaxial strain the crystal is a film on the named plane with a free face, and under uniaxial stress a bar along the named direction with free sides, both by linear elasticity. Slopes are for the printed orientation under each equivalent plane or direction. The series takes at each sign the one that lowers the energy most, as if the defect could turn, and does so for the form and the saddle separately, so it gives the easiest copy of this hop, which needn't be enough for long-range travel. The barrier's slopes hold only while a strain splits the lowest form's orientations by less than kT.", "notes": ["In its lowest form the added Ga has taken a site of B, and the lattice nearby has made room for the B that it ousted.", "Another path's top lay within 0.15 eV of this saddle, and could come lower under strain.", "This charge needn't be the stable one at a given Fermi level.", "The series changes the barrier by more than the margin at which the search met another saddle on this path. No such rival was strained, so at the larger strains this needn't be the barrier to travel."], "host_crystal": {"space_group": "F-43m", "a_b_c_Å": {"r²SCAN": [3.61, 3.61, 3.61], "HSE06": [3.596, 3.596, 3.596], "PBEsol": [3.606, 3.606, 3.606]}, "volume_per_atom_Å3": {"r²SCAN": 5.88, "HSE06": 5.81, "PBEsol": 5.86}, "bulk_modulus_GPa": {"r²SCAN": 390, "HSE06": 404, "PBEsol": 386}, "elastic_constants_in_r²SCAN_GPa": {"C11": 823, "C12": 174, "C44": 467}, "band_gap_eV": {"r²SCAN": 5.0, "HSE06": 5.8, "PBEsol": 4.29}, "gap_under_pressure_meV_per_GPa": {"r²SCAN": 3.3, "HSE06": 3.3, "PBEsol": 2.7}}, "lowest_form": {"charge": 1, "net_spin_μB": 0, "structure_in_r²SCAN": {"point_group_within_0.04_Å": "m", "in_words": "One Ga has 4 N at 1.80 to 1.83 Å, and lies on a site of B, which in the perfect crystal has 4 neighbours at a mean 1.56 Å. One B lies between the sites, with 2 N at 1.38 to 1.41 Å and 1 B at 1.44 Å. One B lies between the sites, with 2 N at 1.43 Å and 1 B at 1.44 Å. A site of B, which in the perfect crystal has 4 neighbours at a mean 1.56 Å, is empty, with 4 N at 1.70 to 1.88 Å from its middle. The host's other largest moves are N by 0.37 Å and N by 0.33 Å.", "nearest_atoms_Å": ["Ga -1.35 -0.01 -1.35", "B 0.52 -0.71 0.52", "B 0.42 0.72 0.42", "N 1.44 -1.17 1.44", "N -0.40 -1.25 -0.40", "N -0.59 1.13 1.34", "N 1.34 1.13 -0.59", "N -2.40 -1.03 -2.40", "N -0.36 1.05 -2.41", "N -2.41 1.05 -0.36"]}, "elastic_dipole_eV": {"r²SCAN": [42.0, 69.7, 42.0, -5.4, -0.8, -5.4], "HSE06": [43.0, 70.1, 43.0, -5.8, -0.8, -5.8], "PBEsol": [41.3, 66.4, 41.3, -6.0, -0.9, -6.0]}, "relaxation_volume_Å3": {"r²SCAN": 21.0, "HSE06": 20.6, "PBEsol": 20.6}, "relaxation_volume_with_the_Fermi_level_at_the_conduction_band_Å3": {"r²SCAN": 21.6, "HSE06": 21.1, "PBEsol": 21.0}}, "saddle": {"charge": 1, "net_spin_μB": 0, "structure_in_r²SCAN": {"point_group_within_0.04_Å": "1", "in_words": "One Ga lies between the sites, with 3 N at 1.79 to 1.90 Å, 2 B at 1.82 to 1.84 Å and 2 B at 2.06 to 2.14 Å. One B lies between the sites, with 2 N at 1.31 to 1.35 Å and 1 Ga at 1.84 Å. A site of B, which in the perfect crystal has 4 neighbours at a mean 1.56 Å, is empty, with 4 N at 1.64 to 1.88 Å from its middle. The host's other largest moves are N by 0.62 Å, B by 0.38 Å and N by 0.32 Å.", "nearest_atoms_Å": ["B 0.22 -0.56 0.66", "Ga -0.43 0.69 -0.53", "N 1.33 -1.20 0.93", "N -0.45 0.45 1.25", "N -0.79 -1.11 -1.05", "N 1.23 0.94 -1.17", "B -1.80 1.89 -0.38", "B 0.27 1.83 -2.09", "B -1.72 -0.13 -2.03"]}, "Bader_charges_and_volumes_in_r²SCAN": "Ga +1.37 e and 6.7 Å³; B +2.01 e and 2.1 Å³", "elastic_dipole_eV": {"r²SCAN": [48.1, 47.3, 59.7, -28.4, 15.2, -2.5], "HSE06": [48.9, 47.7, 60.7, -28.2, 15.1, -1.9], "PBEsol": [46.7, 45.0, 58.1, -26.7, 14.1, -1.7]}, "relaxation_volume_Å3": {"r²SCAN": 21.2, "HSE06": 20.8, "PBEsol": 20.7}, "relaxation_volume_with_the_Fermi_level_at_the_conduction_band_Å3": {"r²SCAN": 21.8, "HSE06": 21.3, "PBEsol": 21.2}}, "hop": {"largest_moves_between_its_ends": "B by (-0.1, 0.6, -1.4) Å and Ga by (-0.6, 1.0, -0.2) Å", "barrier_eV": {"r²SCAN": 5.42, "HSE06": 5.52, "PBEsol": 4.81}, "migration_dipole_eV": {"r²SCAN": [-3.1, -3.9, 8.5, -28.4, 15.2, -2.5], "HSE06": [-3.1, -4.3, 8.7, -28.2, 15.1, -1.9], "PBEsol": [-2.9, -4.6, 8.4, -26.7, 14.1, -1.7]}, "migration_volume_Å3": {"r²SCAN": 0.2, "HSE06": 0.2, "PBEsol": 0.1}, "slopes_of_the_barrier": {"meV_per_%_of_biaxial_strain": {"(0 0 1)": {"r²SCAN": 106, "HSE06": 112, "PBEsol": 114}, "(0 1 0)": {"r²SCAN": -70, "HSE06": -76, "PBEsol": -76}, "(1 0 0)": {"r²SCAN": -59, "HSE06": -57, "PBEsol": -52}}, "meV_per_%_of_strain_under_uniaxial_stress": {"[1 1 0]": {"r²SCAN": 78, "HSE06": 76, "PBEsol": 75}, "[1 -1 0]": {"r²SCAN": 29, "HSE06": 38, "PBEsol": 40}, "[1 0 -1]": {"r²SCAN": 116, "HSE06": 112, "PBEsol": 101}, "[0 1 1]": {"r²SCAN": 252, "HSE06": 250, "PBEsol": 238}, "[0 1 -1]": {"r²SCAN": -311, "HSE06": -308, "PBEsol": -291}, "[1 0 1]": {"r²SCAN": -186, "HSE06": -188, "PBEsol": -178}}}, "classical_rates_with_an_assumed_prefactor_of_1e13_per_s": {"at_400_°C": {"log10_of_hops_per_s": {"r²SCAN": -27.6, "HSE06": -28.4, "PBEsol": -23.0}, "factor_at_1_GPa_of_pressure": {"r²SCAN": 0.98, "HSE06": 0.98, "PBEsol": 0.99}, "range_of_the_methods_in_decades": 5.3}}}, "agreement_of_the_methods": "Each of the defect's volumes and slopes has 3 methods. Of the 13 that aren't close to zero, they agree on every sign, and their range is a median 6% of the largest size.", "series_in_r²SCAN": {"hydrostatic_pressure": {"volume_change_%": [-1.5, 0.0, 1.5], "pressure_GPa": [6.04, 0.0, -5.69], "lowest_form": {"mean_distance_from_Ga_to_its_4_nearest_N_Å": [1.798, 1.807, 1.815]}, "saddle": {"mean_distance_from_Ga_to_its_3_nearest_N_Å": [1.823, 1.832, 1.842]}, "barrier_eV": [5.425, 5.417, 5.41]}, "biaxial_strain_on_(0 0 1)_unless_another_is_named": {"strain_%": [-2.0, -1.0, 0.0, 1.0, 2.0], "stress_GPa": [-19.91, -9.59, 0.0, 8.9, 17.17], "volume_change_per_unit_strain": 1.58, "lowest_form": {"plane": ["(0 1 0)", "(0 1 0)", null, "(0 0 1)", "(0 0 1)"], "mean_distance_from_Ga_to_its_4_nearest_N_Å": [1.79, 1.798, 1.807, 1.816, 1.825]}, "saddle": {"plane": ["(0 0 1)", "(0 0 1)", null, "(0 1 0)", "(0 1 0)"], "mean_distance_from_Ga_to_its_3_nearest_N_Å": [1.811, 1.822, 1.832, 1.842, 1.852]}, "barrier_eV": [5.731, 5.574, 5.417, 5.484, 5.563]}, "uniaxial_stress_along_[1 1 0]_unless_another_is_named": {"strain_%": [-1.0, 0.0, 1.0], "stress_GPa": [-9.6, 0.0, 8.99], "volume_change_per_unit_strain": 0.79, "lowest_form": {"direction": ["[1 0 1]", null, "[1 -1 0]"], "mean_distance_from_Ga_to_its_4_nearest_N_Å": [1.803, 1.807, 1.812]}, "saddle": {"direction": ["[0 1 1]", null, "[0 1 -1]"], "mean_distance_from_Ga_to_its_3_nearest_N_Å": [1.822, 1.832, 1.832]}, "barrier_eV": [5.31, 5.417, 5.241]}}, "run_times": ["r²SCAN relaxation and search for lower states of the perfect supercell, in the DFT code (256 atoms): 100 s on 8 vCPUs (AMD EPYC).", "r²SCAN relaxation and search for lower states, in the DFT code (257 atoms): 218 s on 8 vCPUs (AMD EPYC 9755).", "r²SCAN relaxations and searches for lower states under strain of the perfect supercell, in the DFT code, 7 runs (256 atoms): 153 to 380 s each on 8 vCPUs (AMD EPYC).", "r²SCAN relaxations and searches for lower states under strain, in the DFT code (257 atoms): 1,428 s on 8 vCPUs (AMD EPYC 9755).", "r²SCAN saddle search and search for lower states, in the DFT code (257 atoms): 817 s on 8 vCPUs (AMD EPYC 9755).", "r²SCAN saddle searches and searches for lower states under strain, in the DFT code (257 atoms): 1,464 s on 8 vCPUs (AMD EPYC 9755).", "HSE06 relaxation and search for lower states of the perfect supercell, in the DFT code (256 atoms): 29 s on one H200.", "HSE06 relaxation and search for lower states, in the DFT code (257 atoms): 31 s on one H100.", "HSE06 saddle search and search for lower states, in the DFT code (257 atoms): 42 s on one H100.", "PBEsol relaxation and search for lower states of the perfect supercell, in the DFT code (256 atoms): 63 s on 8 vCPUs (AMD EPYC).", "PBEsol relaxation and search for lower states, in the DFT code (257 atoms): 98 s on 8 vCPUs (AMD EPYC 9755).", "PBEsol saddle search and search for lower states, in the DFT code (257 atoms): 192 s on 8 vCPUs (AMD EPYC 9755)."]}